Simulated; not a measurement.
{"formula": "C13H16O4", "space_group": "P2_1", "property": "refractive index and optical absorption", "method": {"name": "r²SCAN+rVV10 by independent particles, moved to HSE06's gap, without excitons, local fields, phonons or spin–orbit coupling", "program": "dft", "known_error": "In our tests on three crystals of molecules or rare-gas atoms the refractive index was 6 to 9% too high, partly because their relaxed cells are denser than the measured ones."}, "notes": ["Local fields, which are strong in a molecule or a molecular ion, would lower the index most along its bonds, and can halve the birefringence, though they hardly changed a carbonate's.", "The onsets rest on HSE06's gap, which is too narrow in such crystals, and leave out excitons, which lower a real edge and so take back much of that error, or reverse it. In our two tests, that gap lay 0.3 and 0.4 eV above the measured edge of absorption.", "Coordinates of k are in the reciprocal axes of the conventional cell.", "The remaining notes are on the crystal's structure and ground state.", "In a crystal of molecules, the gap in r²SCAN+rVV10 was typically 35 to 45% narrower than by G₀W₀ in our tests."], "values": {"refractive_index_at_long_wavelengths": 1.64, "electronic_permittivity": 2.7, "refractive_index_at_589_nm": 1.66, "refractive_index_at_589_nm_by_polarisation": {"along b": 1.6, "at 44° from c": 1.66, "at 38° from a": 1.73}, "birefringence_at_long_wavelengths": 0.116, "birefringence_at_589_nm": 0.127, "abbe_number": 44, "onset_of_direct_absorption_at_1_per_μm_eV": 5.6, "onset_above_band_gap_eV": 0.07, "onset_of_direct_absorption_at_10_per_μm_eV": 5.67, "direct_absorption_at_589_nm_per_μm": 0, "efficiency_of_an_ideal_solar_cell_0.5_μm_thick_by_direct_absorption_percent": 0.0}, "structure": {"cell": {"a": 7.689, "b": 6.241, "c": 11.865, "beta": 95.84}, "sites": [["C", "2a", 0.0103, 0, 0.2803], ["C", "2a", 0.0348, 0.7123, 0.7821], ["C", "2a", 0.1204, 0.3167, 0.1677], ["C", "2a", 0.1308, 0.2444, 0.048], ["C", "2a", 0.1475, 0.3809, 0.6905], ["C", "2a", 0.2101, 0.6044, 0.5208], ["C", "2a", 0.2403, 0.4233, 0.6039], ["C", "2a", 0.2686, 0.8501, 0.6853], ["C", "2a", 0.2491, 0.1185, 0.006], ["C", "2a", 0.2804, 0.8639, 0.2301], ["C", "2a", 0.3096, 0.8068, 0.5666], ["C", "2a", 0.3681, 0.803, 0.1284], ["C", "2a", 0.4079, 0.0148, 0.0668], ["H", "2a", 0.0235, 0.3014, 0.9887], ["H", "2a", 0.0712, 0.6427, 0.5044], ["H", "2a", 0.0979, 0.0397, 0.3558], ["H", "2a", 0.0938, 0.4888, 0.1673], ["H", "2a", 0.1436, 0.6913, 0.8481], ["H", "2a", 0.1907, 0.2541, 0.7494], ["H", "2a", 0.2421, 0.2899, 0.2222], ["H", "2a", 0.2275, 0.0808, 0.9161], ["H", "2a", 0.2568, 0.562, 0.4397], ["H", "2a", 0.272, 0.9441, 0.5123], ["H", "2a", 0.2854, 0.6987, 0.0719], ["H", "2a", 0.3581, 0.3297, 0.5984], ["H", "2a", 0.4508, 0.7864, 0.5687], ["H", "2a", 0.4759, 0.1227, 0.1291], ["H", "2a", 0.4901, 0.721, 0.1561], ["H", "2a", 0.4988, 0.9736, 0.0053], ["O", "2a", 0.0931, 0.8439, 0.693], ["O", "2a", 0.1045, 0.8701, 0.2067], ["O", "2a", 0.3554, 0.9195, 0.3199], ["O", "2a", 0.3738, 0.8825, 0.7662]], "relaxed_in": "r²SCAN+rVV10", "starting_structure": "a measured one from the Crystallography Open Database"}, "ground_state": {"method": "r²SCAN+rVV10", "program": "dft", "energy_above_hull_meV_per_atom": 209, "magnetic_order": "none"}, "notes_on_the_results": {"notes": ["Every transition is moved up by 1.03 eV, which makes the least direct gap 5.60 eV, as in HSE06. The band gap in HSE06 is 5.53 eV, and without phonons nothing is absorbed between the two.", "The transition across r²SCAN+rVV10's least direct gap, at a point near k = (0.47, 0.27, −0.52), is weak: its Kane energy 2|p|²/m is 0.05 eV, as a mean over polarisations. The first transition at that point whose mean Kane energy is 1 eV or more lies 0.99 eV higher. But absorption is strong just above that gap, so the transition across the least direct gap doesn't describe the edge.", "Up to 13 eV, the mean ε₂, smoothed by 0.1 eV, has peaks of 1.7 at 6.0 eV, 2.4 at 6.7 eV, 1.0 at 7.9 eV and 1.7 at 8.9 eV.", "The remaining notes are on the crystal's structure and ground state.", "Its volume ends 5% smaller than in the measured structure from which it began. The calculation leaves out thermal and zero-point expansion."]}, "run_times": {"this_property": ["HSE06 single point with band energies (66 atoms, 12 k-points, bands at 8 k-points): 55 s on 16 vCPUs (Intel Xeon).", "r²SCAN+rVV10 single point with independent-particle optics (66 atoms, 36 k-points, 18-point k-mesh for the optics, 239 bands, k·p interpolation between the k-points): 60 s on 16 vCPUs (Intel Xeon).", "r²SCAN+rVV10 single point with independent-particle optics (66 atoms, 36 k-points, 1 k-point for the optics, 102 empty bands): 67 s on 16 vCPUs (Intel Xeon).", "Together these used 49 vCPU-minutes."]}}